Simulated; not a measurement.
{"fragment": "RuCl2(CO)3", "formula": "RuC3O3Cl2", "covered_by": "B*, 24 in the cell, or 23.6 a nm²", "face": "Ru(0001)", "about": "Part of a network of reactions for the thermal atomic layer deposition of Ru on itself. The slab was cut from the crystal at rev-vdW-DF2's lattice (a = 2.711, c = 4.276 Å), and is 6.4 Å thick, with its lowest 50% of atoms held. In rev-vdW-DF2's tests of this slab with Cl, CO and an adatom, a finer k-mesh than the energies' moved an energy of adsorption by up to 0.01 eV (0.5%), a wider cell (where the site was the same) by 0.01 eV (0.6%), and more held layers by 0.07 eV (3.3%), where the percentages are of those energies' mean size.", "method": "Plane-wave PAW DFT in our DFT code. rev-vdW-DF2 made the structures and vibrations, from starts that learned potentials proposed, and r²SCAN+rVV10, optB88-vdW and RPBE are single points on those structures. optB88-vdW is close kin to rev-vdW-DF2, so their agreement shows little. RPBE has no dispersion, so it binds large fragments too weakly, to the slab and to each other. A star marks what is adsorbed. Energies are electronic, with no zero-point energy unless they say so. PET-MAD ran with D3 dispersion. The slab is Ru64, with its lowest 32 atoms held, in a cell of 1.02 nm² by 27.5 Å, with a dipole correction. Its k-mesh is 2×2 shifted for structures and 3×3 shifted for energies, which are extrapolated from a Gaussian smearing of 0.2 eV. Each energy had a search for lower electronic states. rev-vdW-DF2's also tested for a magnet, and the other methods have spin only where it found one. In a bond or a structure the slab's atoms are marked (s) and the layer's (l), and z is from the slab's highest atom under the layer alone. Atoms count as bonded within 1.22 times the sum of their covalent radii plus 0.1 Å, and hollows of different stacking aren't told apart. Wavenumbers are with the slab held still, so by the reduced mass the stretch of a bond to one of its atoms is too low, by up to about half where that atom is much the lighter. The layer is held still too, so the stretch of a heavy atom's bond to one of its light atoms can be several times too low. The layer serves as the surface. Its atoms stay near their places in the lowest arrangement found in which all touch the slab, and none of the slab's moves by over about 1.8 Å. Each energy is taken against that layer alone. Whatever the equation names is added to the whole layer. Whether such a layer would form, or last at a process's temperature, isn't tested here.", "the_layer_alone_in_rev-vdW-DF2": {"copies_by_their_bonds": {"B to 3 Ru": 14, "B to 2 Ru": 7, "B to 1 Ru": 3}, "contacts_of_bonding_length_between_copies": {"B–B": 40}}, "known_errors": ["Against 9 binding energies of H, O and small molecules on Ru, Rh and Ir, derived from measurements, the mean absolute error was 0.33 eV (29% of the mean size) in rev-vdW-DF2, 0.49 (43%) in r²SCAN+rVV10, 0.33 (29%) in optB88-vdW and 0.29 (25%) in RPBE. In rev-vdW-DF2, all of them were too strong. RPBE's error is mostly that of NH₃ and two alkanes, which it binds too weakly or not at all. In rev-vdW-DF2, 7 differences between them of over 0.2 eV (0.61 on average) were 25% off, and 100% had the right sign. So rev-vdW-DF2 missed our pass mark (0.2 eV and 25%, with differences under 50% off and 85% right in sign). Trends between faces are barely tested. No measured case had a halogen, a precursor or a large ligand, or was on Mo or a compound.", "In all 26 whole reactions that were checked against tabulated enthalpies (of metal halides, carbonyls and RuO₄), all four methods put the way from the gaseous precursor to the film too far uphill, by a mean 1.6 to 1.9 eV a molecule (47% to 57% of the mean size). Their spread doesn't show this error, and how it's shared among the steps is unknown.", "That check is of clean faces. Among spectators only two values were checked, water's binding among O on Ru and CO's barrier to burning among O on Rh (with 0.44 of a layer, against the measured 0.5), and the mean absolute error was 0.18 eV (20% of the mean size) in rev-vdW-DF2, 0.33 (37%) in r²SCAN+rVV10, 0.18 (21%) in optB88-vdW and 0.27 (30%) in RPBE. These are too few for a pass.", "A lower arrangement may exist. A fragment that is no step's reactant has seldom had such a start.", "Of 161 random states and tops on covered faces, a search twice as long from another seed found one lower by over 0.1 eV for 29 (18%), by 1.12 eV at most, and only a higher one for 25. It found one for 1 of the 2 that had none.", "In 14 random cases with no spin in the narrower cells, VASP's r²SCAN+rVV10 gave the saddles' heights over their two ends within 0.008 eV of this program's on average (1.0% of their mean size), and 0.04 eV at worst."], "search": "The learned potential PET-MAD relaxed 112 starts, and then 96 changes to the lowest. The starts brought the free molecule down onto the layer, and as that could bond its centre to the surface, 72 more were docked. Another learned potential relaxed the lowest again, with more starts. DFT relaxed 5 of the proposed structures.", "reaction": "RuCl2(CO)3(g) → RuCl2(CO)3*", "its_energy_eV": {"covered": {"rev-vdW-DF2": -2.6, "r²SCAN+rVV10": -2.72, "optB88-vdW": -2.61, "RPBE": -1.19, "range": "1.53 eV, 67% of their mean size (0.12 eV without RPBE)", "signs": "agree"}, "clean": {"rev-vdW-DF2": -4.84, "r²SCAN+rVV10": -5.38, "optB88-vdW": -4.75, "RPBE": -2.7}}, "rise_from_the_clean_face_eV": {"rev-vdW-DF2": 2.23, "r²SCAN+rVV10": 2.65, "optB88-vdW": 2.14, "RPBE": 1.51, "range": "1.14 eV, 53% of their mean size (0.51 eV without RPBE)", "signs": "agree"}, "in_rev-vdW-DF2": {"bonded": "Ru to 1 B; Cl to 1 B (×2)", "bonded_on_the_clean_face": "Ru to 3 Ru; C to 1 Ru (×2); Cl to 2 Ru (×2)", "bonds_to_the_slab_Å": {"Ru1–B(l)": [2.29], "Cl8–B(l)": [1.92], "Cl9–B(l)": [1.89]}, "own_bonds_Å": {"Ru1–C2": 1.87, "C2–O3": 1.15, "Ru1–C4": 1.95, "C4–O5": 1.15, "Ru1–C6": 1.88, "C6–O7": 1.15, "Ru1–Cl8": 2.5, "Ru1–Cl9": 2.53}, "bader_charge_e": -0.59, "bader_charges_e": {"Ru1": 0.85, "C2": 1.0, "O3": -1.09, "C4": 0.97, "O5": -1.09, "C6": 1.0, "O7": -1.09, "Cl8": -0.56, "Cl9": -0.58}, "work_function_eV": {"the_layer_alone": 5.31, "with_it": 4.84}, "structure_Å": "Ru1 0.00 0.00 4.30; C2 1.75 0.65 4.17; O3 2.83 1.05 4.16; C4 -0.13 0.15 6.24; O5 -0.03 0.18 7.39; C6 0.61 -1.78 4.26; O7 0.96 -2.87 4.29; Cl8 -0.98 2.29 4.04; Cl9 -2.45 -0.63 4.21; B(l) 0.53 -0.36 2.10; B(l) -1.39 2.46 2.18; B(l) -2.62 -0.47 2.34"}, "doubts": ["Some of these results are doubtful; see the notes after them."], "notes_on_the_results": {"doubts": ["RuCl2(CO)3* moves an atom of the slab or the layer by 1.17 Å, so it doesn't simply lie on the face as that was cut.", "In rev-vdW-DF2 1 of 5 starts of RuCl2(CO)3* on the clean face didn't stay as they were. The lowest of those became RuCl(CO)3* + Cl*, 0.22 eV below the given state, which may be short-lived.", "On PET-MAD 61 of 112 starts of RuCl2(CO)3* on the clean face broke up, so it may split as it lands. Its state is only the lowest that stayed whole."]}, "run_times": ["a search for a fragment's layers with the learned potential PET-MAD (88 atoms): 1,464 s on 16 vCPUs (AMD EPYC).", "anneals by molecular dynamics, and relaxations with a learned potential, and not DFT (88 atoms): 87 s on one shared H100.", "relaxations with a learned potential, and not DFT, 2 runs (88 to 97 atoms): 2 to 21 s each on one shared H100.", "rev-vdW-DF2 relaxation of a slab in our DFT code, 10 runs (88 to 97 atoms): 61 to 582 s each on 16 vCPUs (AMD EPYC, Intel Xeon).", "rev-vdW-DF2 single point on a slab in our DFT code, with a search for lower electronic states, 4 runs (88 to 97 atoms): 228 to 445 s each on 16 vCPUs (AMD EPYC, Intel Xeon).", "a search for a fragment's poses with the learned potential PET-MAD (97 atoms): 1,757 s on 16 vCPUs (Intel Xeon).", "r²SCAN+rVV10 single point on a slab in our DFT code, with a search for lower electronic states, 2 runs (88 to 97 atoms): 384 to 501 s each on 16 vCPUs (Intel Xeon).", "optB88-vdW single point on a slab in our DFT code, with a search for lower electronic states, 2 runs (88 to 97 atoms): 67 to 165 s each on 16 vCPUs (AMD EPYC, Intel Xeon).", "RPBE single point on a slab in our DFT code, with a search for lower electronic states, 2 runs (88 to 97 atoms): 54 to 70 s each on 16 vCPUs (AMD EPYC, Intel Xeon).", "rev-vdW-DF2 force constants of an adsorbate by finite differences in our DFT code, 2 runs (97 atoms): 1,176 to 1,537 s each on 16 vCPUs (Intel Xeon)."]}